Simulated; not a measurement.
{"formula": "LaVO4", "space_group": "P2_1/c", "property": "surface energy and band edges", "of": {"face": "(1 0 2)", "termination": "2 O (out of LaVO4), with LaVO2 (out of LaVO4) at 0.77 Å and LaVO4 at 2.26 Å beneath it as cut"}, "method": {"name": "r²SCAN on a slab, with HSE06 for the band edges that are marked so", "program": "dft", "known_error": "In our tests on ten faces, ionisation energies were on average 0.4 eV off in HSE06 and 0.8 in r²SCAN, and up to 1.1 and 1.7 too low (MgO), and seven faces' affinities 0.3 and 0.4 eV off on average, and up to 0.9 and 1.2; the surface energy is untested."}, "notes": ["The band edges are the crystal's own, and leave out the face's states in the gap.", "The cut isn't flat, but goes round some atoms.", "The cut breaks 16.8 La–O (2.50 to 2.91 Å) bonds per nm², for the two new faces together.", "The slab is bare and stoichiometric. A learned potential (PET-OMat) chose its cut and starting positions, from which r²SCAN relaxed it, with its middle held. A reconstruction may have been missed.", "The remaining notes are on the crystal's structure and ground state.", "A real form can lie above another if it is made at high pressure or temperature. DFT can also misrank two forms, as r²SCAN puts rutile above anatase, and hcp Co above bcc.", "In our tests on thirteen oxides of pentavalent V, the gap in r²SCAN was from 13% narrower than the measured one to 30% wider, and more often wider."], "caution": "The crystal's structure or ground state is in some doubt; see the notes after the results.", "values": {"surface_energy_J_per_m2": 0.77, "ionisation_energy_eV": 7.7, "electron_affinity_eV": 3.76, "ionisation_energy_hse06_eV": 8.45, "electron_affinity_hse06_eV": 3.3, "gap_at_face_eV": 3.1, "filled_surface_states_above_valence_top_eV": 0.84, "tensile_surface_stress_averaged_over_directions_N_per_m": 0.4, "outer_atoms_move_out_from_slab_middle_A": {"O": {"least": -0.22, "greatest": -0.09}}}, "structure": {"cell": {"a": 6.724, "b": 7.29, "c": 8.4, "beta": 125.73}, "sites": [["La", "4e", 0.1756, 0.1564, 0.2781], ["V", "4e", 0.3138, 0.6649, 0.1988], ["O", "4e", 0.1116, 0.6562, 0.6141], ["O", "4e", 0.1814, 0.0016, 0.7541], ["O", "4e", 0.3424, 0.6054, 0.0181], ["O", "4e", 0.391, 0.2202, 0.1183]], "relaxed_in": "r²SCAN", "starting_structure": "a measured one from the Crystallography Open Database", "slab": {"atoms": 192, "thickness_A": 18.7, "surface_cell": {"a": 7.29, "b": 19.58, "gamma": 90.0}}}, "ground_state": {"method": "r²SCAN", "program": "dft", "energy_above_hull_meV_per_atom": 10, "magnetic_order": "none"}, "notes_on_the_results": {"notes": ["The remaining notes are on the crystal's structure and ground state.", "The crystal lies 10 meV per atom above another structure of this formula, one from the Materials Project in space group I4_1/amd."]}, "run_times": {"this_property": ["The learned potential PET-OMat, first guess at the structure, which DFT may not use (24 atoms): 11 s on 4 vCPUs (AMD EPYC).", "The learned potential PET-OMat, screening and relaxations of candidate slabs, 3 runs (at most 128 atoms): from 2.4 min (1 face) to 11 min (16 faces) on 16 vCPUs (AMD EPYC), summing to 18 min.", "r²SCAN relaxation in a fixed cell, 6 runs (cell with vacuum): from 30 s (48 atoms, 9 k-points, 8 steps) to 2.3 min (192 atoms, 3 k-points, 7 steps) on 16 vCPUs (AMD EPYC), summing to 6.6 min.", "r²SCAN single point, 9 runs (cell with vacuum): from 9 s (48 atoms, 4 k-points) to 1.9 min (192 atoms, 6 k-points) on 16 vCPUs (AMD EPYC), summing to 5.6 min.", "r²SCAN single point, 3 runs (24 atoms): from 11 s (30 k-points) to 28 s (66 k-points) on 4 vCPUs (AMD EPYC), summing to 56 s.", "r²SCAN single point with band energies, 3 runs (cell with vacuum): from 51 s (72 atoms, 9 k-points, bands at 20 k-points) to 4.7 min (192 atoms, 6 k-points, bands at 10 k-points) on 16 vCPUs (AMD EPYC), summing to 7.1 min.", "r²SCAN single point with band energies, 2 runs (24 atoms, bands at 1 k-point): 11 s (20 k-points) and 12 s (3×3×3 k-mesh) on 4 vCPUs (AMD EPYC).", "HSE06 single point with band energies (24 atoms, 20 k-points, bands at 3 k-points): 29 s on 16 vCPUs (AMD EPYC).", "HSE06 single point, unfinished (72 atoms, 4 k-points, cell with vacuum): 5.0 h on 16 vCPUs (AMD EPYC).", "HSE06 single point (48 atoms, 4 k-points, cell with vacuum): 20 min on 16 vCPUs (AMD EPYC).", "HSE06 single point (120 atoms, 2 k-points, cell with vacuum): 61 min on 32 vCPUs (AMD EPYC).", "Together these used 128 vCPU-hours.", "These runs were for 3 cuts of its faces together."]}}